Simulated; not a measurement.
{"formula": "GeSe", "space_group": "R-3m", "property": "Bader charges", "method": {"name": "r²SCAN+rVV10, with Bader's analysis of the density", "program": "our DFT code", "known_error": "In our tests on over 100 crystals, our DFT code's and VASP's mean charges of an element differed by 0.01 e in the median, and by about 0.3 e at most, in perchlorates, where our DFT code's match a calculation with all the electrons."}, "notes": ["A Bader charge is not an oxidation state: in a salt it's usually smaller, and in an alloy it also counts how the atoms share the space.", "Our own script averages the atoms' charges, and gives any maximum of the density on a bond between two like atoms of a non-metal or metalloid to those atoms.", "Electrons between the atoms, as in an electride, count as an atom's unless the density has a maximum there."], "caution": "The crystal's structure or ground state is in some doubt; see the notes after the results.", "values": {"mean_charges_e": {"Ge": 0.57, "Se": -0.57}, "mean_basin_volumes_Å3": {"Ge": 17.4, "Se": 30.3}}, "structure": {"cell": {"a": 3.75, "c": 23.481}, "sites": [["Ge", "6c", 0, 0, 0.2079], ["Se", "6c", 0, 0, 0.4017]], "relaxed_in": "r²SCAN+rVV10", "starting_structure": "a calculated one from the Alexandria database"}, "ground_state": {"method": "r²SCAN+rVV10", "program": "our DFT code", "energy_above_hull_meV_per_atom": 0, "magnetic_order": "none"}, "notes_on_the_results": {"notes": ["The remaining notes are on the crystal's structure and ground state.", "The ground state's bands, in r²SCAN+rVV10, touch or overlap only slightly, and that functional can close a real gap."]}, "run_times": {"this_property": ["Our DFT code, r²SCAN+rVV10 single point with Bader charges (4 atoms, 2,700 k-points): 23 s on 4 vCPUs (AMD EPYC)."]}}